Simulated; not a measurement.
{"formula": "C15H16N2", "space_group": "P-1", "property": "relaxed structure and formation energy", "method": {"name": "r²SCAN+rVV10", "program": "dft", "known_error": "On molecular and organic crystals with hydrogen in our tests, none with a Hubbard U, it put 14 formation energies 0.1 eV per atom below their measured enthalpies, and made volumes 5% too small, on average. Its competing phases and elements may have used any of our builds. Put on one zero, their energies agreed within 0.13 meV per atom in nine of ten, but about one magnetic run in fifty ended in another state."}, "notes": ["The hull is built from a list of measured and predicted phases of these elements, in the same method. Most of those were relaxed by a learned potential and then loosely by DFT, which in a few left the potential's cell as it was.", "The formation energy leaves out zero-point energy, which matters with so much hydrogen, and in our tests those of compounds rich in N–H bonds lay 0.06 to 0.19 eV per atom below their measured enthalpies.", "The cohesive energy is relative to free atoms, and not to free molecules.", "An organic compound can lie far above the hull and still keep, since its bonds change only over high barriers.", "The groups are judged by their atoms' distances, and leave out bonds to metals.", "A label such as C1 counts that element's sites, in the structure's order.", "The formation energy is relative to graphite, H₂ molecules and N₂ molecules.", "Our list of phases has no other structure of this formula, so none was compared.", "In a crystal of molecules, the gap in r²SCAN+rVV10 was typically 35 to 45% narrower than by G₀W₀ in our tests."], "values": {"formation_energy_eV_per_atom": -0.047, "energy_above_hull_meV_per_atom": 139, "cohesive_energy_eV_per_atom": 4.97, "band_gap_eV": 3.0, "gap_is_direct": false, "least_direct_gap_eV": 3.19, "density_g_per_cm3": 1.28, "volume_Å3_per_atom": 8.81, "magnetic_order": "none", "covalent_groups_of_non_metals_per_formula_unit": {"C15H16N2": 1}, "dimensions_of_bonding": 0, "is_polar": false, "nearest_neighbours_Å": {"H–N": 1.03, "C–H": 1.08, "C–N": 1.29, "C–C": 1.39}, "neighbours": {"C1, C2, C3, C6, C7, C9, C12 and C13": "1 H at 1.08 to 1.09 Å and 2 C at 1.39 to 1.40 Å (C–C–C 120 to 122°)", "C4 and C5": "3 C at 1.39 to 1.50 Å", "C8 and C10": "2 C at 1.39 to 1.40 Å and 1 N at 1.40 Å", "C11 and C14": "3 H at 1.09 to 1.10 Å and 1 C at 1.50 Å", "C15": "1 H at 1.09 Å and 2 N at 1.29 and 1.35 Å (N–C–N 123°)", "H1, H2, H3, H4, H5, H6, H7, H8, H9, H10, H12, H13, H14, H15 and H16": "1 C at 1.08 to 1.10 Å", "H11": "1 N at 1.03 Å, facing 1 N at 2.01 Å (N–H···N 174°)", "N1": "2 C at 1.29 and 1.40 Å (117° apart)", "N2": "1 H at 1.03 Å and 2 C at 1.35 and 1.40 Å (C–N–C 124°)"}, "lowest_mixture_of_other_formulas": [{"formula": "CH4", "space_group": "I-43m", "share_of_atoms": 0.379, "formation_energy_eV_per_atom": -0.258, "structure_is_from": "the Materials Project"}, {"formula": "C", "share_of_atoms": 0.379}, {"formula": "NH3", "space_group": "P2_13", "share_of_atoms": 0.242, "formation_energy_eV_per_atom": -0.365, "structure_is_from": "the Materials Project"}], "energy_above_that_mixture_meV_per_atom": 139}, "structure": {"cell": {"a": 5.883, "b": 9.888, "c": 10.137, "alpha": 86.43, "beta": 83.13, "gamma": 83.77}, "sites": [["C", "2i", 0.0094, 0.0685, 0.2874], ["C", "2i", 0.0594, 0.2009, 0.9119], ["C", "2i", 0.0859, 0.2487, 0.4712], ["C", "2i", 0.1043, 0.4287, 0.8146], ["C", "2i", 0.1234, 0.808, 0.5141], ["C", "2i", 0.1262, 0.5343, 0.1407], ["C", "2i", 0.1568, 0.8997, 0.6072], ["C", "2i", 0.1739, 0.7627, 0.0479], ["C", "2i", 0.1947, 0.2951, 0.8438], ["C", "2i", 0.2165, 0.1271, 0.2725], ["C", "2i", 0.2477, 0.5285, 0.7355], ["C", "2i", 0.2552, 0.217, 0.3669], ["C", "2i", 0.2639, 0.6279, 0.0738], ["C", "2i", 0.3052, 0.7714, 0.402], ["C", "2i", 0.4605, 0.8283, 0.8906], ["H", "2i", 0.0199, 1.0033, 0.7836], ["H", "2i", 0.1337, 0.0982, 0.9355], ["H", "2i", 0.1189, 0.3172, 0.5447], ["H", "2i", 0.1983, 0.43, 0.1599], ["H", "2i", 0.2451, 0.52, 0.6284], ["H", "2i", 0.2296, 0.7613, 0.3103], ["H", "2i", 0.1814, 0.6331, 0.7574], ["H", "2i", 0.3148, 0.9488, 0.5964], ["H", "2i", 0.4036, 0.6735, 0.4238], ["H", "2i", 0.3749, 0.264, 0.8131], ["H", "2i", 0.3534, 0.0102, 0.1111], ["H", "2i", 0.4181, 0.26, 0.3613], ["H", "2i", 0.4276, 0.5105, 0.7549], ["H", "2i", 0.4275, 0.8479, 0.384], ["H", "2i", 0.4454, 0.5987, 0.045], ["H", "2i", 0.4636, 0.731, 0.8448], ["N", "2i", 0.3117, 0.8628, 0.9901], ["N", "2i", 0.3795, 0.0913, 0.1645]], "relaxed_in": "r²SCAN+rVV10", "before_relaxation": {"source": "a measured one from the Crystallography Open Database", "space_group": "P-1", "cell": {"a": 6.099, "b": 10.122, "c": 10.519, "alpha": 86.83, "beta": 80.99, "gamma": 83.66}, "sites": [["C", "2i", 0.0209, 0.0776, 0.2845], ["C", "2i", 0.0481, 0.1981, 0.909], ["C", "2i", 0.0981, 0.2494, 0.4598], ["C", "2i", 0.1004, 0.4191, 0.8174], ["C", "2i", 0.1042, 0.8031, 0.5214], ["C", "2i", 0.124, 0.5446, 0.1417], ["C", "2i", 0.1384, 0.8904, 0.61], ["C", "2i", 0.1782, 0.7655, 0.0533], ["C", "2i", 0.185, 0.2888, 0.8447], ["C", "2i", 0.2228, 0.1311, 0.2662], ["C", "2i", 0.2485, 0.5169, 0.744], ["C", "2i", 0.2622, 0.2171, 0.356], ["C", "2i", 0.2634, 0.6347, 0.0791], ["C", "2i", 0.2819, 0.7674, 0.408], ["C", "2i", 0.4612, 0.8284, 0.8985], ["H", "2i", 0.0082, 0.9805, 0.7748], ["H", "2i", 0.1083, 0.1119, 0.927], ["H", "2i", 0.1256, 0.3084, 0.5188], ["H", "2i", 0.1828, 0.4574, 0.1567], ["H", "2i", 0.1929, 0.5463, 0.6656], ["H", "2i", 0.2243, 0.7926, 0.3293], ["H", "2i", 0.2488, 0.592, 0.7958], ["H", "2i", 0.2719, 0.929, 0.5988], ["H", "2i", 0.3247, 0.6732, 0.4109], ["H", "2i", 0.3358, 0.2623, 0.8195], ["H", "2i", 0.3561, 0.025, 0.1146], ["H", "2i", 0.398, 0.253, 0.3468], ["H", "2i", 0.3978, 0.4745, 0.724], ["H", "2i", 0.4098, 0.8138, 0.4117], ["H", "2i", 0.4142, 0.608, 0.0541], ["H", "2i", 0.4643, 0.7409, 0.8609], ["N", "2i", 0.3175, 0.8632, 0.9963], ["N", "2i", 0.3818, 0.0946, 0.1579]]}}, "measured": ["Measured at an unlisted temperature: a = 6.099 Å, b = 10.122 Å, c = 10.519 Å, α = 86.83°, β = 80.99° and γ = 83.66° (Journal of the American Chemical Society, 1997; COD 4117081). The relaxed volume is 8.8% smaller. In the measured cell, the relaxed fractional coordinates put every atom but H within 0.16 Å of its measured place, and every H within 0.71 Å. A measured place of H is often rough, above all where it was found with X-rays, which hardly see H and put it too near the atom that it is bonded to."], "notes_on_the_results": {"notes": ["DFT reaches this structure both by itself and after a learned potential has taken the relaxation's first steps. No distortion of lower symmetry was looked for, except any that an order of spins or orbitals brings, so the crystal may be unstable against one.", "Its volume ends 9% smaller than in the measured structure from which it began. The calculation leaves out thermal and zero-point expansion.", "The strongest bonds, judged by their lengths, form separate C₁₅H₁₆N₂ groups, and the shortest contact between those is H–N at 2.01 Å. Between atoms other than H it is N–N at 3.04 Å.", "No moments survive from a start with parallel spins.", "The band gap is indirect, from the zone-boundary point k = (0, 0, 0.5) to the zone-boundary point k = (0.5, 0.5, 0.5). The least direct gap lies at a point near k = (−0.46, 0.26, 0.28). Here k is in the reciprocal axes of the conventional cell."]}, "run_times": {"relaxation_and_ground_state": ["The learned potential PET-MAD, first guess at the structure, which DFT may not use (66 atoms): 41 s on 4 vCPUs (AMD EPYC).", "r²SCAN+rVV10 single point, 2 runs (66 atoms, 18 k-points, spin-polarised): 10 to 14 s each on 16 vCPUs (AMD EPYC).", "r²SCAN+rVV10 relaxation, 3 runs (66 atoms): from 20 s (12 k-points, 12 steps) to 25 s (18 k-points, 13 steps) on 16 vCPUs, summing to 65 s.", "r²SCAN+rVV10 single point with band energies, 3 runs (66 atoms, 16 k-points): from 13 s (bands at 44 k-points) to 17 s (bands at 76 k-points) on 16 vCPUs, summing to 43 s.", "Together these used 38 vCPU-minutes."]}}